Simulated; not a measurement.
{"film": "amorphous In–Ga–Zn oxide (In:Ga:Zn = 5:1:6)", "defect": "one H in an oxygen vacancy", "method": "Plane-wave PAW DFT in VASP 6.6.1, with the potentials In_d, Ga_d_GW, Zn, O and H, at 450 eV, in a periodic amorphous cell of about 72 metal atoms, made self-consistent at the one k-point (¼, ¼, ¼). Each run begins with a rough one in PBEsol, which in a charged cell gives a BRMIX warning, as it starts from neutral atoms. Every run is a single point at a structure that r²SCAN relaxed in our DFT code, in a cell that a learned potential had quenched. A defect's structure is a minimum from a search about one site. It needn't be the lowest there, nor its charge the stable one. The cell has one defect for about 100 O, and a uniform background cancels any charge. Its O are matched to the perfect film's by the least movement, which also names any vacant site, and a distance from the defect is from the nearest of that site and its H. r²SCAN and LAK are meta-GGAs, and HSE06 is a screened hybrid. A quadrupole coupling, as NMR sees it, is C_Q = eQV_zz/h, where V_zz is the largest principal value in size of the electric field gradient at the nucleus, with the atoms at rest and no spin. η is that tensor's asymmetry, from 0 to 1, and near 1 the sign of C_Q means little. Q is 2.85783 for ²H, −25.58 for ¹⁷O, 772 for ¹¹⁵In, 107 for ⁷¹Ga and 122 for ⁶⁷Zn, in mb (Pyykkö, Mol. Phys. 116, 1328, 2018), the last good to 8%. The cores are frozen, so their polarisation is left out. The atoms described are any H, any hydroxyl's O, the nearest metal to any H on metal and, where electrons are trapped, the nearby metal or pair of metals whose spheres gain most s electrons in r²SCAN. Beside an H, those must also match the metals that hold the electrons in our DFT code. If that leaves no O or no metal, the most changed one is added, which is that within 4 Å whose 1s level the defect moves most, up or down. In, Ga and Zn count as bonded to O within 2.65, 2.35 and 2.5 Å, and to H within 2.45, 2.2 and 2.25, and H to O within 1.3.", "film's_making": "The film is modelled by 7 cubic, periodic and stoichiometric cells of 162 atoms, with no surface and no hydrogen of their own. A learned potential cooled each from a melt, at 10 K/ps from 1,900 to 700 K, at no pressure. 1 more of this film's cells was dropped for beginning to crystallise. r²SCAN relaxed the cells to zero pressure, though a cube keeps a shear stress of about 1 GPa, and aged them: it put a vacancy (neutral, and +2) or a proton at each O, or a hydride beside each metal atom, relaxed, undid that and relaxed again, and kept any form that was over 0.04 eV lower with no O–O or metal–metal bond. A wider search can still find lower ones. A sputtered or ALD film isn't made so, and its structure may differ.", "known_errors": "Against PySCF's r²SCAN with all electrons in 11 small molecules, the gradients at In, Ga and Zn were on average 10 to 12% too small with the usual potentials, and 2 to 4% with semicore ones, which free the next s and p shells. With either they were about 4% too small at O, and 3% too large at H. In four cells of amorphous InGaZnO₄, semicore potentials raised In's by 10%, Ga's by 9% and Zn's by 4%. No value here is corrected for that. In five defects' cells with the usual potentials, a cutoff of 600 eV or four k-points moved an element's in r²SCAN by under 1% on average. No larger cell was tried, and no second code has repeated a film.", "lab_check": "Against seven measured couplings of Zn, Ga and O in crystalline oxides and hydroxides, r²SCAN's median miss was 20%, which misses our bar of 15%, LAK's 20% and HSE06's 18%. r²SCAN's were 20 to 26% too small at three Ga, 43% at the one Zn, and up to 17% too large at three O. With semicore potentials, which we tried afterwards, its median miss was 18%. We found none at In or H, or in a film.", "series": "Quadrupole couplings: single H atoms in oxygen vacancies in amorphous In–Ga–Zn oxide (In:Ga:Zn = 5:1:6)", "cell": {"name": "cell 6, site 130, from a later search", "atoms_with_no_defect": "In30 Ga6 Zn36 O90", "side_Å": 12.75, "film's_density_g/cm³": 6.14}, "charge": "−1", "hydrogen_is": "H on metal", "metals_about_the_vacant_site_in_the_perfect_film": "InZn2", "atoms_within_4_Å_of_the_defect_or_described_below,_by_their_numbers_in_this_cell,_xyz_in_Å": "the vacant site: -2.35 -0.59 0.24; H 161: 0.00 0.00 0.00; Zn 56: -3.74 -0.90 -0.37; Zn 68: -2.39 1.01 0.30; In 15: -0.46 -1.58 -0.76; Zn 39: -0.02 0.99 -1.93; O 78: -1.01 2.08 -0.64; In 14: 2.39 0.38 -0.05; O 118: 1.68 -1.92 -0.12; Zn 61: -1.91 -2.50 2.17; O 107: 1.90 0.06 2.00; O 150: -3.94 -2.70 1.14; O 146: -1.19 -3.13 0.43; O 137: -1.45 1.38 2.08; O 159: -0.62 -0.75 -2.68; O 126: -3.61 -2.34 -1.64; O 153: 1.87 1.02 -1.97; Zn 45: -4.39 -1.18 2.27; Zn 49: -0.38 3.02 1.00; O 105: -2.80 -1.24 3.44; In 24: 1.59 -2.09 2.08; In 27: 0.35 1.16 3.14; O 101: -5.72 -0.53 -0.02; O 95: -4.66 0.78 2.39; Zn 65: -5.20 1.31 0.60; O 149: -3.83 2.59 -0.07; In 7: -3.03 -4.04 -0.30; In 25: -2.93 0.90 3.68; O 119: 1.20 2.87 2.29; O 143: 0.20 -3.29 -2.08; O 136: -0.16 -2.26 3.22", "about_this_form": ["A wider search in r²SCAN has since found a lower form at this site and charge.", "In r²SCAN this form's highest filled level lies over the conduction edge or within 0.3 eV of it, so in a larger cell the band may take its electrons.", "Its H is bonded as at charge +1, and metals nearby trap the two further electrons. Except in Ga-rich films with no In, such forms nearly always lie over their site's form at +1 in HSE06, even with the Fermi level at the conduction edge."], "nuclei": [{"nucleus": "²H of atom 161", "is": "an H on metal", "neighbours_(and_how_many_O_each_metal_has)": "In at 1.82 Å (4 O), Zn at 2.17 Å (4 O), In at 2.42 Å (5 O); nearest O at 2.40 and 2.55 Å", "C_Q_MHz": {"r²SCAN": 0.039, "LAK": 0.041, "HSE06": 0.04}, "η": {"r²SCAN": 0.04, "LAK": 0.05, "HSE06": 0.02}}, {"nucleus": "¹⁷O of atom 101", "is": "the most changed O within 4 Å", "neighbours_(and_how_many_O_each_metal_has)": "Zn at 2.01 Å (4 O), Zn at 2.03 Å (5 O), Zn at 2.04 Å (3 O), Zn at 2.05 Å (5 O)", "from_the_defect_Å": 3.37, "in_the_perfect_film": "Zn at 1.90 Å (4 O), Zn at 1.98 Å (5 O), Zn at 2.00 Å (4 O), Zn at 2.07 Å (5 O)", "moved_from_there_Å": 0.14, "in_the_perfect_film_in_r²SCAN": {"C_Q_MHz": -2.14, "η": 0.48}, "C_Q_MHz": {"r²SCAN": -1.76, "LAK": -1.67, "HSE06": -1.78}, "η": {"r²SCAN": 0.81, "LAK": 0.81, "HSE06": 0.86}}, {"nucleus": "¹¹⁵In of atom 15", "is": "the nearest metal to an H on metal", "neighbours": "O at 2.09, 2.11, 2.25 and 2.26 Å; H at 1.82 Å; nearest metal Zn at 2.86 Å", "from_the_defect_Å": 1.82, "in_the_perfect_film": "O at 2.09, 2.09, 2.11, 2.13 and 2.29 Å; nearest metal Zn at 2.99 Å", "moved_from_there_Å": 0.44, "in_the_perfect_film_in_r²SCAN": {"C_Q_MHz": 207, "η": 0.51}, "C_Q_MHz": {"r²SCAN": 289, "LAK": 288, "HSE06": 304}, "η": {"r²SCAN": 0.68, "LAK": 0.68, "HSE06": 0.69}}, {"nucleus": "⁶⁷Zn of atom 56", "is": "a metal with a share of the trapped electrons", "neighbours": "O at 1.92, 2.04 and 2.36 Å; nearest metal Zn at 2.43 Å", "from_the_defect_Å": 1.55, "in_the_perfect_film": "O at 1.90, 1.92, 1.93 and 2.12 Å; nearest metal Zn at 2.77 Å", "moved_from_there_Å": 0.46, "s_electrons_gained_in_r²SCAN": 0.09, "in_the_perfect_film_in_r²SCAN": {"C_Q_MHz": 28.1, "η": 0.56}, "C_Q_MHz": {"r²SCAN": 33.5, "LAK": 34.3, "HSE06": 34.6}, "η": {"r²SCAN": 0.68, "LAK": 0.68, "HSE06": 0.7}}, {"nucleus": "⁶⁷Zn of atom 68", "is": "a metal with a share of the trapped electrons", "neighbours": "O at 1.99, 2.06 and 2.17 Å; nearest metal Zn at 2.43 Å", "from_the_defect_Å": 1.6, "in_the_perfect_film": "O at 1.90, 1.98, 1.99 and 2.00 Å; nearest metal Zn at 2.75 Å", "moved_from_there_Å": 0.37, "s_electrons_gained_in_r²SCAN": 0.08, "in_the_perfect_film_in_r²SCAN": {"C_Q_MHz": -12.9, "η": 0.78}, "C_Q_MHz": {"r²SCAN": -23.1, "LAK": -24.0, "HSE06": -24.3}, "η": {"r²SCAN": 0.58, "LAK": 0.57, "HSE06": 0.55}}], "other_atoms_within_4_Å": {"columns": "the atom (and its neighbours), its distance from the defect in Å, C_Q in MHz in the perfect film in r²SCAN, the same here in r²SCAN, LAK and HSE06, and η here in r²SCAN", "rows": ["Zn 39 (4 O and 1 H, was 4 O) 2.17 24.5 20.1 20.3 20.1 0.47", "O 78 (InZn3) 2.40 2.51 -1.92 -1.82 -2.02 0.66", "In 14 (5 O and 1 H, was 5 O) 2.42 -124 -160 -159 -170 0.65", "O 118 (In5, was In3) 2.55 3.68 1.51 1.45 1.57 0.54", "Zn 61 (5 O) 2.75 -22.5 21.2 21.7 21.3 0.89", "O 107 (In4) 2.76 -1.52 -1.72 -1.58 -1.85 0.38", "O 150 (In2Zn3) 2.79 2.65 3.83 3.62 4.02 0.21", "O 146 (In2Zn, was In3Zn) 2.80 1.03 2.26 2.11 2.35 0.90", "O 137 (In2Zn2) 2.85 4.47 3.62 -3.37 3.88 0.96", "O 159 (In2Zn2) 2.85 -3.27 -3.39 -3.21 -3.57 0.74", "O 126 (InZn3) 2.86 1.13 0.85 0.76 0.91 0.81", "O 153 (InZn2) 2.90 3.47 3.96 3.70 4.15 0.46", "Zn 45 (4 O) 2.94 26.3 24.1 24.5 24.4 0.28", "Zn 49 (5 O) 3.20 14.0 13.7 14.0 13.9 0.27", "O 105 (InZn3) 3.30 1.63 1.72 1.59 1.85 0.56", "In 24 (5 O) 3.35 43 -95 -95 -98 0.17", "In 27 (5 O) 3.37 296 277 273 296 0.20", "O 95 (In2Zn2) 3.44 1.52 1.36 1.23 1.49 0.57", "Zn 65 (4 O) 3.44 29.6 26.5 26.9 26.7 0.39", "O 149 (In2Zn2) 3.52 -2.69 -2.69 -2.47 -2.87 0.93", "In 7 (6 O) 3.55 -63 -124 -124 -131 0.49", "In 25 (6 O) 3.80 137 133 132 138 0.16", "O 119 (In2Zn2) 3.86 6.41 6.21 5.83 6.46 0.11", "O 143 (In3Ga) 3.90 -2.07 2.10 -1.93 2.31 0.94", "O 136 (In3Zn) 3.94 2.83 2.52 2.33 2.70 0.46"]}, "run_times": ["r²SCAN ground state, with core levels and field gradients, in VASP, 2 runs (162 atoms): 581 to 634 s each on 16 vCPUs (AMD EPYC, Intel Xeon).", "LAK ground state, with core levels and field gradients, in VASP (162 atoms): 630 s on 16 vCPUs (Intel Xeon).", "HSE06 ground state, with core levels and field gradients, in VASP (162 atoms): 3,743 s on 16 vCPUs (AMD EPYC)."]}